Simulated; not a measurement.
{"formula": "TbCoGa5", "space_group": "P4/mmm", "property": "electric field gradients and quadrupole couplings", "method": {"name": "r²SCAN", "program": "our DFT code", "known_error": "In our tests on 74 crystals, 83 quadrupole couplings of various elements lay typically 10% from the measured ones, and within 25% four times in five, though small ones can be far off."}, "notes": ["The gradients are for atoms at rest. Vzz is the tensor's principal value of largest size. A coupling is the size of eQVzz/h, for the isotope's tabulated quadrupole moment Q (Stone, IAEA, INDC(NDS)-0833, 2021). A site's number counts its element's sites in the structure's order.", "In our tests on five metals of lanthanides with 4f in the core, each relaxed in both codes, our DFT code's and VASP's gradients at atoms other than the lanthanide and Pt differed by up to a quarter, and small ones and their asymmetries by more.", "Any hyperfine field from the 4f moments of Tb is left out.", "The remaining notes are on the crystal's structure and ground state.", "Tb is calculated as trivalent, with its 4f electrons held in the core, so their moment and levels are left out. Its PAW file is pslibrary's, regenerated with an added f projector that was set by agreement with VASP."], "caution": "Some of these results are doubtful; see the notes after them.", "structure": {"cell": {"a": 4.186, "c": 6.764}, "sites": [["Tb", "1a", 0, 0, 0], ["Co", "1b", 0, 0, 0.5], ["Ga", "1c", 0.5, 0.5, 0], ["Ga", "4i", 0, 0.5, 0.3124]], "relaxed_in": "r²SCAN", "starting_structure": "a calculated one from the Materials Project"}, "values": {"sites": {"Tb": {"Vzz_1e21_V_per_m2": null}, "Co": {"Vzz_1e21_V_per_m2": -0.61, "asymmetry": 0.0, "isotope": "59Co", "quadrupole_coupling_size_MHz": 6.17, "highest_NQR_line_MHz": 1.32}, "Ga1": {"Vzz_1e21_V_per_m2": 5.66, "asymmetry": 0.0, "Vzz_axis": "along c", "isotope": "69Ga", "quadrupole_coupling_size_MHz": 23.4, "highest_NQR_line_MHz": 11.7}, "Ga2": {"Vzz_1e21_V_per_m2": 13.1, "asymmetry": 0.46, "Vzz_axis": "at right angles to c", "isotope": "69Ga", "quadrupole_coupling_size_MHz": 54.1, "highest_NQR_line_MHz": 28.0}}}, "ground_state": {"method": "r²SCAN", "program": "our DFT code", "energy_above_hull_meV_per_atom": 0, "magnetic_order_without_4f_moments": "none"}, "notes_on_the_results": {"notes": ["In 10²¹ V/m², Vzz comes out as −1.06 (asymmetry 0.00) at Tb. That isn't given as a value, since the 4f electrons are frozen as a round shell, which leaves out their own gradient.", "By Löwdin's projections, Ga1's p orbital along the axis of Vzz holds 0.62 electrons, and the two across it 0.72 each on average; Ga2's p orbital along the axis of Vzz holds 0.52 electrons, and the two across it 0.77 each on average. These counts move charge from anions to cations, so they compare only between sites with like neighbours, and to about 0.03 electron. In our tests such counts followed large changes of a gradient, but not always those of about 10%.", "At Co, a coarser mesh of k-points may change the gradient by up to a quarter, or by 0.04 × 10²¹ V/m² where it is small."]}, "run_times": {"this_property": ["Our DFT code, r²SCAN single point with electric field gradients (7 atoms, 3,200 k-points): 21 s on 16 vCPUs (AMD EPYC).", "Our DFT code, r²SCAN single point with electric field gradients (7 atoms, 1,536 k-points): 33 s on 4 vCPUs (AMD EPYC).", "Our DFT code, r²SCAN single point (7 atoms, 720 k-points): 26 s on 4 vCPUs (AMD EPYC).", "Together these used 9.5 vCPU-minutes."]}}